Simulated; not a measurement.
{"film": "amorphous In–Ga–Zn oxide (In:Ga:Zn = 10:1:1)", "defect": "one H in an oxygen vacancy", "method": "Plane-wave PAW DFT in VASP 6.6.1, with the potentials In_d, Ga_d_GW, Zn, O and H, at 450 eV, in a periodic amorphous cell of about 72 metal atoms, made self-consistent at the one k-point (¼, ¼, ¼). Each run begins with a rough one in PBEsol, which in a charged cell gives a BRMIX warning, as it starts from neutral atoms. Every run is a single point at a structure that r²SCAN relaxed in our DFT code, in a cell that a learned potential had quenched. A defect's structure is a minimum from a search about one site. It needn't be the lowest there, nor its charge the stable one. The cell has one defect for about 100 O, and a uniform background cancels any charge. Its O are matched to the perfect film's by the least movement, which also names any vacant site, and a distance from the defect is from the nearest of that site and its H. r²SCAN and LAK are meta-GGAs, and HSE06 is a screened hybrid. A quadrupole coupling, as NMR sees it, is C_Q = eQV_zz/h, where V_zz is the largest principal value in size of the electric field gradient at the nucleus, with the atoms at rest and no spin. η is that tensor's asymmetry, from 0 to 1, and near 1 the sign of C_Q means little. Q is 2.85783 for ²H, −25.58 for ¹⁷O, 772 for ¹¹⁵In, 107 for ⁷¹Ga and 122 for ⁶⁷Zn, in mb (Pyykkö, Mol. Phys. 116, 1328, 2018), the last good to 8%. The cores are frozen, so their polarisation is left out. The atoms described are any H, any hydroxyl's O, the nearest metal to any H on metal and, where electrons are trapped, the nearby metal or pair of metals whose spheres gain most s electrons in r²SCAN. Beside an H, those must also match the metals that hold the electrons in our DFT code. If that leaves no O or no metal, the most changed one is added, which is that within 4 Å whose 1s level the defect moves most, up or down. In, Ga and Zn count as bonded to O within 2.65, 2.35 and 2.5 Å, and to H within 2.45, 2.2 and 2.25, and H to O within 1.3.", "film's_making": "The film is modelled by 7 cubic, periodic and stoichiometric cells of 177 atoms, with no surface and no hydrogen of their own. A learned potential cooled each from a melt, at 30 K/ps from 1,900 to 700 K, at no pressure. Most compositions were cooled more slowly, but those like this one then tend to crystallise. 1 more of this film's cells was dropped for beginning to crystallise. r²SCAN relaxed the cells to zero pressure, though a cube keeps a shear stress of about 1 GPa, and aged them: it put a vacancy (neutral, and +2) or a proton at each O, or a hydride beside each metal atom, relaxed, undid that and relaxed again, and kept any form that was over 0.04 eV lower with no O–O or metal–metal bond. A wider search can still find lower ones. A sputtered or ALD film isn't made so, and its structure may differ.", "known_errors": "Against PySCF's r²SCAN with all electrons in 11 small molecules, the gradients at In, Ga and Zn were on average 10 to 12% too small with the usual potentials, and 2 to 4% with semicore ones, which free the next s and p shells. With either they were about 4% too small at O, and 3% too large at H. In four cells of amorphous InGaZnO₄, semicore potentials raised In's by 10%, Ga's by 9% and Zn's by 4%. No value here is corrected for that. In five defects' cells with the usual potentials, a cutoff of 600 eV or four k-points moved an element's in r²SCAN by under 1% on average. No larger cell was tried, and no second code has repeated a film.", "lab_check": "Against seven measured couplings of Zn, Ga and O in crystalline oxides and hydroxides, r²SCAN's median miss was 20%, which misses our bar of 15%, LAK's 20% and HSE06's 18%. r²SCAN's were 20 to 26% too small at three Ga, 43% at the one Zn, and up to 17% too large at three O. With semicore potentials, which we tried afterwards, its median miss was 18%. We found none at In or H, or in a film.", "series": "Quadrupole couplings: single H atoms in oxygen vacancies in amorphous In–Ga–Zn oxide (In:Ga:Zn = 10:1:1)", "cell": {"name": "cell 6, site 79, from a later search", "atoms_with_no_defect": "In60 Ga6 Zn6 O105", "side_Å": 13.31, "film's_density_g/cm³": 6.57}, "charge": "−1", "hydrogen_is": "H on metal", "metals_about_the_vacant_site_in_the_perfect_film": "In4", "atoms_within_4_Å_of_the_defect_or_described_below,_by_their_numbers_in_this_cell,_xyz_in_Å": "the vacant site: 0.59 1.53 -0.98; H 176: 0.00 0.00 0.00; In 1: 0.02 0.96 -2.53; In 46: 0.12 0.98 1.48; In 26: 2.49 1.47 -0.94; O 143: -0.18 3.04 0.67; In 21: -0.46 3.86 -1.19; O 107: -0.17 -1.27 2.30; O 167: -2.16 0.98 1.30; O 155: -1.90 0.20 -1.93; Zn 66: -2.00 -1.04 1.55; O 173: 2.34 0.97 1.24; O 95: -0.75 2.96 -3.10; O 93: 0.60 -2.94 -0.71; In 9: 0.87 -2.78 1.29; O 89: 3.04 3.32 0.12; O 125: 3.02 -0.69 -1.40; O 112: 1.36 4.72 -1.99; O 118: -2.49 -2.36 0.25; In 47: -3.30 1.01 -0.46; In 14: -1.37 -2.88 -1.47; In 39: 1.77 -2.29 -2.37; O 87: 2.86 -1.96 1.41; O 108: -0.16 1.19 3.64; O 86: -0.08 0.67 -4.67; O 136: 4.24 1.51 -2.23; O 154: 2.21 2.54 -4.35; O 166: -3.14 2.94 -1.13", "about_this_form": ["In r²SCAN this form's highest filled level lies over the conduction edge or within 0.3 eV of it, so in a larger cell the band may take its electrons.", "Its H is bonded as at charge +1, and metals nearby trap the two further electrons. Except in Ga-rich films with no In, such forms nearly always lie over their site's form at +1 in HSE06, even with the Fermi level at the conduction edge."], "nuclei": [{"nucleus": "²H of atom 176", "is": "an H on metal", "neighbours_(and_how_many_O_each_metal_has)": "In at 1.78 Å (5 O); nearest O at 2.63 and 2.71 Å", "C_Q_MHz": {"r²SCAN": 0.05, "LAK": 0.052, "HSE06": 0.051}, "η": {"r²SCAN": 0.09, "LAK": 0.09, "HSE06": 0.09}}, {"nucleus": "¹⁷O of atom 143", "is": "the most changed O within 4 Å", "neighbours_(and_how_many_O_each_metal_has)": "In at 2.05 Å (4 O), In at 2.11 Å (5 O), In at 2.23 Å (5 O)", "from_the_defect_Å": 2.37, "in_the_perfect_film": "In at 2.13 Å (5 O), In at 2.13 Å (5 O), In at 2.29 Å (6 O), In at 2.31 Å (5 O)", "moved_from_there_Å": 0.5, "in_the_perfect_film_in_r²SCAN": {"C_Q_MHz": -1.75, "η": 0.37}, "C_Q_MHz": {"r²SCAN": 5.9, "LAK": 5.5, "HSE06": 6.2}, "η": {"r²SCAN": 0.65, "LAK": 0.67, "HSE06": 0.65}}, {"nucleus": "¹¹⁵In of atom 46", "is": "the nearest metal to an H on metal", "neighbours": "O at 2.19, 2.23, 2.23, 2.29 and 2.42 Å; H at 1.78 Å; nearest metal Zn at 2.94 Å", "from_the_defect_Å": 1.78, "in_the_perfect_film": "O at 2.13, 2.20, 2.21, 2.29, 2.29 and 2.42 Å; nearest metal Zn at 3.08 Å", "moved_from_there_Å": 0.17, "in_the_perfect_film_in_r²SCAN": {"C_Q_MHz": -178, "η": 0.8}, "C_Q_MHz": {"r²SCAN": -293, "LAK": -295, "HSE06": -307}, "η": {"r²SCAN": 0.26, "LAK": 0.25, "HSE06": 0.25}}, {"nucleus": "¹¹⁵In of atom 1", "is": "a metal with a share of the trapped electrons", "neighbours": "O at 2.15, 2.17 and 2.22 Å; nearest metal In at 2.98 Å", "from_the_defect_Å": 1.74, "in_the_perfect_film": "O at 2.06, 2.09, 2.11 and 2.15 Å; nearest metal In at 3.23 Å", "moved_from_there_Å": 0.48, "s_electrons_gained_in_r²SCAN": 0.13, "in_the_perfect_film_in_r²SCAN": {"C_Q_MHz": 308, "η": 0.36}, "C_Q_MHz": {"r²SCAN": -279, "LAK": -293, "HSE06": -295}, "η": {"r²SCAN": 0.65, "LAK": 0.62, "HSE06": 0.66}}, {"nucleus": "¹¹⁵In of atom 26", "is": "a metal with a share of the trapped electrons", "neighbours": "O at 2.17, 2.20, 2.25 and 2.27 Å; nearest metal In at 2.98 Å", "from_the_defect_Å": 1.91, "in_the_perfect_film": "O at 2.12, 2.12, 2.15, 2.16 and 2.18 Å; nearest metal Ga at 3.14 Å", "moved_from_there_Å": 0.3, "s_electrons_gained_in_r²SCAN": 0.07, "in_the_perfect_film_in_r²SCAN": {"C_Q_MHz": 298, "η": 0.44}, "C_Q_MHz": {"r²SCAN": 124, "LAK": 126, "HSE06": 135}, "η": {"r²SCAN": 0.45, "LAK": 0.53, "HSE06": 0.45}}], "other_atoms_within_4_Å": {"columns": "the atom (and its neighbours), its distance from the defect in Å, C_Q in MHz in the perfect film in r²SCAN, the same here in r²SCAN, LAK and HSE06, and η here in r²SCAN", "rows": ["In 21 (4 O, was 5 O) 2.56 191 237 235 254 0.90", "O 107 (In3Zn) 2.63 2.06 -3.72 -3.48 -3.98 0.53", "O 167 (In3Zn) 2.71 4.91 4.64 4.37 4.87 0.40", "O 155 (In3) 2.72 -3.73 4.37 4.09 4.61 0.60", "Zn 66 (4 O) 2.74 -16.4 -16.1 -16.5 -16.8 0.44", "O 173 (In4) 2.82 -3.59 2.76 2.66 2.81 0.58", "O 95 (In3Zn) 2.88 -1.74 3.05 2.93 3.17 0.89", "O 93 (In3) 3.08 3.95 3.33 2.96 3.59 0.46", "In 9 (5 O) 3.18 -108 -152 -152 -161 0.60", "O 89 (In3) 3.23 5.48 5.47 5.09 5.75 0.36", "O 125 (In3Ga) 3.32 1.65 1.42 1.24 1.59 0.87", "O 112 (In3Zn) 3.42 2.79 2.84 2.61 3.06 0.84", "O 118 (In3Zn) 3.43 -2.13 -2.07 -1.94 -2.10 0.87", "In 47 (5 O) 3.48 -134 142 139 148 0.65", "In 14 (5 O) 3.51 330 317 313 332 0.65", "In 39 (6 O) 3.74 170 162 161 171 0.79", "O 87 (In4) 3.75 3.20 -3.20 -2.99 -3.39 0.53", "O 108 (In4) 3.83 -3.08 -3.26 -3.10 -3.45 0.82", "O 86 (In4) 3.85 -2.91 1.71 1.55 1.87 0.56", "O 136 (In2Ga) 3.86 4.69 5.08 4.75 5.32 0.42", "O 154 (In3) 3.88 3.20 3.69 3.40 3.89 0.28", "O 166 (In2Zn) 3.99 2.77 2.94 2.67 3.17 0.57"]}, "run_times": ["r²SCAN ground state, with core levels and field gradients, in VASP, 2 runs (177 atoms): 629 to 793 s each on 16 vCPUs (AMD EPYC).", "LAK ground state, with core levels and field gradients, in VASP (177 atoms): 808 s on 16 vCPUs (Intel Xeon).", "HSE06 ground state, with core levels and field gradients, in VASP (177 atoms): 3,184 s on 16 vCPUs (AMD EPYC)."]}